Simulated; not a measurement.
{"formula": "CdBrCl", "space_group": "R3m", "property": "relaxed structure and formation energy", "method": {"name": "r²SCAN+rVV10", "program": "dft", "known_error": "On layered crystals in our tests, it missed measured formation enthalpies by 0.08 eV per atom and volumes by 1.9% on average. Its competing phases and elements may have used any of our builds. Put on one zero, their energies agreed within 0.13 meV per atom in nine of ten, but about one magnetic run in fifty ended in another state."}, "notes": ["A learned potential took the relaxation's first steps, and DFT finished it. No distortion of lower symmetry was looked for, except any that an order of spins or orbitals brings, so the crystal may be unstable against one.", "The hull is built from a list of measured and predicted phases of these elements, in the same method. Most of those were relaxed by a learned potential and then loosely by DFT, which in a few left the potential's cell as it was.", "The formation energy is relative to hcp Cd, solid Br₂ and Cl₂ molecules.", "The gap of a halide in r²SCAN+rVV10 is typically 25 to 35% too narrow, by our tests."], "values": {"formation_energy_eV_per_atom": -1.233, "energy_above_hull_meV_per_atom": 6, "cohesive_energy_eV_per_atom": 2.61, "band_gap_eV": 3.53, "gap_is_direct": false, "least_direct_gap_eV": 3.59, "density_g_per_cm3": 4.72, "volume_Å3_per_atom": 26.71, "magnetic_order": "none", "dimensions_of_bonding": 2, "is_polar": true, "nearest_neighbours_Å": {"Cd–Cl": 2.66, "Cd–Br": 2.76}, "neighbours": {"Cd": "3 Cl at 2.66 Å and 3 Br at 2.76 Å [CdCl₃Br₃ octahedron, angles 88 to 95°]", "Br": "3 Cd at 2.76 Å", "Cl": "3 Cd at 2.66 Å"}, "shortest_distances_of_other_pairs_Å": {"Cd–Cd": 3.91}, "lowest_mixture_of_other_formulas": [{"formula": "CdBr2", "space_group": "P6_3mc", "share_of_atoms": 0.5, "formation_energy_eV_per_atom": -1.048, "structure_is_from": "the Materials Project"}, {"formula": "CdCl2", "space_group": "R-3m", "share_of_atoms": 0.5, "formation_energy_eV_per_atom": -1.429, "structure_is_from": "the Materials Project"}], "energy_above_that_mixture_meV_per_atom": 6}, "structure": {"cell": {"a": 3.91, "c": 18.154}, "sites": [["Cd", "3a", 0, 0, 0], ["Br", "3a", 0, 0, 0.2456], ["Cl", "3a", 0, 0, 0.7441]], "relaxed_in": "r²SCAN+rVV10", "before_relaxation": {"source": "a calculated one from the Alexandria database", "space_group": "R3m", "cell": {"a": 3.977, "c": 19.826}, "sites": [["Cd", "3a", 0, 0, 0], ["Br", "3a", 0, 0, 0.2522], ["Cl", "3a", 0, 0, 0.7379]]}}, "notes_on_the_results": {"notes": ["Through its 3 Br and 3 Cl, Cd shares edges with 6 Cd.", "The strongest bonds, judged by their lengths, form layers, and the shortest contact between those is Br–Cl at 3.80 Å.", "No moments survive from a start with parallel spins.", "The band gap is indirect, from the zone-boundary point k = (0, 0, 1.5) to Γ. The least direct gap lies at Γ. Here k is in the reciprocal axes of the conventional cell."]}, "run_times": {"relaxation_and_ground_state": ["The learned potential PET-MAD, first guess at the structure, which DFT may not use (3 atoms): 16 s on 4 vCPUs (AMD EPYC).", "r²SCAN+rVV10 single point (3 atoms, 108 k-points, spin-polarised): 9 s on 4 vCPUs (Intel Xeon).", "r²SCAN+rVV10 relaxation, 2 runs (3 atoms): 12 s (108 k-points, 7 steps) and 15 s (500 k-points, 3 steps) on 4 vCPUs (Intel Xeon).", "r²SCAN+rVV10 single point with band energies, 2 runs (3 atoms, 108 k-points): 8 s (bands at 6 k-points) and 13 s (bands at 99 k-points) on 4 vCPUs (Intel Xeon).", "Together these used 4.9 vCPU-minutes."]}}